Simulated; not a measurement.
{"formula": "Hf3Nb2In3", "space_group": "Immm", "property": "optical response and colour of a metal", "method": {"name": "r²SCAN", "program": "dft", "known_error": "In our tests on 21 metals, its reflectance near 633 nm missed the measured one by 4 percentage points in the median, but by 19 to 28 in copper, TiN and AuAl₂, and in an earlier test by 38 in VN."}, "notes": ["The spectrum is that of independent particles, without local fields or spin–orbit coupling. The free electrons' damping isn't calculated, but taken as 0.1 eV. The transitions between bands are smeared by 0.1 eV, and their lifetimes, which would smooth peaks and dips, are left out.", "A reflectance is a flat surface's at normal incidence, and the colour is that of its mirror reflection in daylight. They and ε are means over polarisations. The film is free-standing and has that mean ε, and the sunlight is AM1.5G. The sphere is far smaller than the wavelength, and a value for a range is a mean over photon energy.", "The lowest plasmon is taken as the first energy at which ε₁ rises through zero with an ε₂ under 2, or under 5 if that zero is sharp. The strongest peak of energy loss can lie far higher. Over 8 eV ε₁ often grazes zero, so the plasmon can be many eV wide, and another zero could have counted. Its energy hasn't been tested against measurement."], "caution": "The crystal's structure or ground state is in some doubt; see the notes after the results.", "values": {"unscreened_plasma_energy_of_free_electrons_eV": 2.7, "least_unscreened_plasma_energy_over_polarisations_eV": 2.47, "polarisation_of_plasmon_and_onset": "along b", "lowest_plasmon_eV": 15.6, "interband_onset_eV": null, "reflectance_percent": {"450 nm": 52, "550 nm": 58, "633 nm": 57, "650 nm": 57}, "permittivity_at_633_nm": {"ε1": 3.3, "ε2": 29}, "interband_ε2": {"0.5 eV": 62, "0.75 eV": 48, "1 eV": 38, "1.25 eV": 28, "1.5 eV": 26, "2 eV": 28, "3 eV": 16, "5 eV": 8.7}, "colour_CIELAB": {"L*": 80, "a*": -1, "b*": 4, "C*": 4}, "sunlight_absorbed_by_an_opaque_piece_percent": 42, "daylight_through_a_10_nm_film_percent": 18, "width_of_hyperbolic_range_eV": 0.0, "absorption_of_a_small_sphere_in_water_um2_per_um3": {"400 to 700 nm": 13, "700 to 1350 nm": 4.4}, "mean_interband_ε2_from_800_to_2500_nm": 38}, "structure": {"cell": {"a": 3.972, "b": 4.453, "c": 18.614}, "sites": [["Hf", "2a", 0, 0, 0], ["Hf", "4j", 0.5, 0, 0.3743], ["Nb", "4i", 0, 0, 0.2521], ["In", "2c", 0.5, 0.5, 0], ["In", "4j", 0.5, 0, 0.1333]], "relaxed_in": "r²SCAN", "starting_structure": "a calculated one from the Alexandria database"}, "ground_state": {"method": "r²SCAN", "program": "dft", "energy_above_hull_meV_per_atom": 43, "magnetic_order": "none"}, "notes_on_the_results": {"notes": ["The free electrons' plasma energy is 2.70 eV (2.7 along a, 2.9 along b and 2.5 along c). The plasmon is given for light polarised along b, where the crystal conducts best. That polarisation's ε₁ first rises through zero at 0.90 eV, but with an ε₂ of 36 that is too damped to count as a plasmon. The lowest zero that is sharp, or has little loss, is the plasmon at 15.60 eV.", "For light polarised along b, the ε₂ of the transitions between bands is already over 1 at 0.3 eV, the lowest energy that is looked at, so no onset is given. A clear window, in which it stays under 1 just above the plasmon, is looked for only where the plasmon lies under 5 eV.", "At 633 nm, depending on the polarisation, it reflects 54% along a, 59% along b and 60% along c, a contrast of 5 points by the unrounded values.", "The absorption of a small sphere of it in water has no strong, clear peak between 0.5 and 5 eV, but rises to 63 μm² per μm³ by 5 eV. The sphere's plasmon needs ε₁ near −3.5 and a small ε₂.", "From 2.75 eV to 3.36 eV, ε₁ is negative for one polarisation and positive for another, and that is the widest of several such stretches. But to count as hyperbolic it has to be larger in size than ε₂ in both, and no such range is 0.05 eV wide. Within that stretch it comes nearest at 3.04 eV, where ε is 1.1 + 16i along a, −1.1 + 16i along b and −3.7 + 17i along c.", "The remaining notes are on the crystal's structure and ground state.", "Another structure of this formula, one built by analogy with a form of Hf₃Nb₂Ga₃, in space group P6_3/mcm, lies 15 meV per atom below the crystal."]}, "run_times": {"this_property": ["r²SCAN single point with independent-particle optics (8 atoms, 384 k-points, 192-point k-mesh for the optics, 146 bands, k·p interpolation between the k-points): 1.9 min on 4 vCPUs (AMD EPYC)."]}}